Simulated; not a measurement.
{"formula": "HfV2MoO6", "space_group": "R3", "property": "surface energy and band edges", "of": {"face": "(0 0 0 1)", "terminations": ["Mo, with 3 O at 1.04 Å beneath it as cut", "V, with 3 O at 1.06 Å beneath it as cut"]}, "method": {"name": "r²SCAN+U (U = 1 eV on V and 2.7 eV on Mo) on a slab", "program": "our DFT code"}, "notes": ["The cut breaks 12.7 Mo–O (2.15 Å) and 12.7 V–O (2.16 Å) bonds per nm², for the two new faces together.", "The slab's two sides differ, so its energy and stress are their means, and any pair of numbers is in the order of the terminations.", "With a U, the d or f electrons at a face may have several states, and no other was sought.", "The slab is bare and stoichiometric. A learned potential (PET-OMat) chose its cut.", "The values leave out spin–orbit coupling.", "The remaining notes are on the crystal's structure and ground state.", "In r²SCAN+U, our DFT code puts Mo₂O₃, of which our lists have no measured sample, 0.2 eV per Mo below a mixture of Mo and MoO₂, with the metal at its fitted energy. VASP, whose U acts on other orbitals, puts it 0.1 eV above. So the energy of a reaction in which trivalent Mo changes its valence is unsure by a few tenths of an eV per Mo, which can bear on the energy above the hull.", "The gap in r²SCAN+U may be too narrow, but a U on Mo or W can also open a gap in a crystal that is really a metal.", "r²SCAN+U can choose the wrong magnetic order, or give one to a crystal that really has none."], "caution": "Some of these results are doubtful; see the notes after them.", "structure": {"cell": {"a": 5.218, "c": 14.505}, "sites": [["Hf", "3a", 0, 0, 0], ["V", "3a", 0, 0, 0.198], ["V", "3a", 0, 0, 0.7017], ["Mo", "3a", 0, 0, 0.5042], ["O", "9b", 0.0013, 0.3029, 0.6045], ["O", "9b", 0.0321, 0.6807, 0.7655]], "relaxed_in": "r²SCAN+U (U = 1 eV on V and 2.7 eV on Mo)", "starting_structure": "a calculated one from the Alexandria database", "slab": {"atoms": 60, "thickness_A": 29.0, "surface_cell": {"a": 5.22, "b": 5.22, "gamma": 120.0}}}, "values": {"mean_surface_energy_J_per_m2": null, "ionisation_energy_eV": null, "electron_affinity_eV": null}, "ground_state": {"method": "r²SCAN+U", "program": "our DFT code", "energy_above_hull_meV_per_atom": 65, "magnetic_order": "antiferromagnetic"}, "notes_on_the_results": {"notes": ["Those differ slightly, which adds to the error of any difference between the runs, and can by itself fail a check.", "As cut, the slab has an electric field inside, from a polar cut or from charge that passes between its sides, and it wasn't relaxed. Another termination of this face needn't have one. Such a field tilts a slab's levels, and makes its energy depend on its thickness. So its figures are unreliable, and none is given as a value.", "The remaining notes are on the crystal's structure and ground state.", "The crystal's relaxation began in space group P1 with 10 atoms in the primitive cell, and ended within 0.03 Å of the higher symmetry of space group R3.", "The lowest calculated mixture of competing phases rests on the fitted energy of Mo, with which that metal's compounds are usually off by 0.1 eV for each of its atoms, and seldom by over 0.3. Alloys and other metal-rich compounds of Mo are left out in r²SCAN+U, and one of them might lower the mixture."], "on_the_method": {"known_error": "None applies, since it gives no value."}}, "run_times": {"this_property": ["The learned potential PET-OMat, first guess at the structure, which DFT may not use (20 atoms): 9 s on 4 vCPUs (AMD EPYC).", "The learned potential PET-OMat, screening and relaxations of candidate slabs, 8 runs: from 7 s (at most 96 atoms) to 6.3 min (at most 196 atoms, 7 faces) on 16 vCPUs, summing to 15 min.", "Our DFT code, r²SCAN+U single point (60 atoms, 36 k-points, spin-polarised, cell with vacuum): 24 min on 16 vCPUs (AMD EPYC).", "Our DFT code, r²SCAN+U single point (60 atoms, 121 k-points, spin-polarised, cell with vacuum): 44 min on 32 vCPUs (Intel Xeon).", "Our DFT code, r²SCAN+U single point, 24 runs (spin-polarised): from 17 s (20 atoms, 156 k-points) to 57 min (160 atoms, 12 k-points, cell with vacuum) on 16 vCPUs, summing to 4.4 h.", "Our DFT code, r²SCAN+U single point, 8 runs (spin-polarised, cell with vacuum): from 13 min (100 atoms, 66 k-points) to 1.8 h (160 atoms, 44 k-points) on 32 vCPUs, summing to 5.9 h.", "Our DFT code, r²SCAN+U relaxation in a fixed cell, 6 runs (spin-polarised): from 2.5 min (20 atoms, 156 k-points, 7 steps) to 58 min (100 atoms, 10 k-points, cell with vacuum, 20 steps) on 16 vCPUs, summing to 1.9 h.", "Our DFT code, r²SCAN+U relaxation in a fixed cell, 4 runs (spin-polarised): from 8.8 min (20 atoms, 1,188 k-points, 6 steps) to 76 min (160 atoms, 21 k-points, cell with vacuum, 11 steps) on 32 vCPUs (Intel Xeon), summing to 2.6 h.", "Our DFT code, r²SCAN+U single point with band energies, 3 runs (spin-polarised): from 14 s (20 atoms, 98 k-points, bands at 1 k-point) to 43 min (160 atoms, 12 k-points, bands at 22 k-points, cell with vacuum) on 16 vCPUs, summing to 51 min.", "Our DFT code, r²SCAN+U single point with band energies (20 atoms, 32 k-points, bands at 1 k-point, spin-polarised): 10 s on 4 vCPUs (AMD EPYC).", "Our DFT code, r²SCAN+U single point with band energies (160 atoms, 44 k-points, bands at 22 k-points, spin-polarised, cell with vacuum): 64 min on 32 vCPUs (Intel Xeon).", "Our DFT code, HSE06 single point with band energies (20 atoms, 32 k-points, bands at 2 k-points, spin-polarised): 73 s on 16 vCPUs (AMD EPYC).", "Our DFT code, HSE06 single point (80 atoms, 4 k-points, spin-polarised, cell with vacuum): 2.5 h on 32 vCPUs (Intel Xeon).", "Together these used 534 vCPU-hours.", "These runs were for 9 cuts of its faces together."]}}